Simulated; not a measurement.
{"formula": "Ba3Ti4O9", "space_group": "C2", "property": "surface energy and band edges", "of": {"face": "(2 0 -1)", "termination": "half a plane of O, with O at 0.27 Å beneath it as cut"}, "method": {"name": "r²SCAN+U (U = 1.4 eV on Ti) on a slab", "program": "dft"}, "notes": ["The cut leaves half of one plane on each side, and a face that ends in a whole plane can have very different values.", "The cut breaks 17.8 Ba–O (2.67 to 2.87 Å) and 13.4 Ti–O (1.96 to 2.14 Å) bonds per nm², for the two new faces together.", "In the slab, the orbitals that have a U started from the crystal's own filling. The free atoms were slightly shaken. The outer ions' other fillings weren't searched, and one may lie lower.", "The slab is bare and stoichiometric. A learned potential (PET-OMat) chose its cut and starting positions, from which r²SCAN+U relaxed it.", "The remaining notes are on the crystal's structure and ground state.", "r²SCAN+U can choose the wrong magnetic order, or give one to a crystal that really has none.", "A U can give moments to a compound with one d electron that really has none, as it does the metal SrVO₃, and VO₂, whose ions really pair.", "With a U, an order of the d orbitals can distort a crystal far more than it really does."], "caution": "Some of these results are doubtful; see the notes after them.", "values": {"surface_energy_J_per_m2": null, "ionisation_energy_eV": null, "electron_affinity_eV": null}, "structure": {"cell": {"a": 9.868, "b": 5.655, "c": 8.401, "beta": 112.56}, "sites": [["Ba", "2a", 0, 0, 0], ["Ba", "4c", 0.0742, 0.5043, 0.731], ["Ti", "4c", 0.1588, 0.0116, 0.4824], ["Ti", "4c", 0.2198, 0.5019, 0.1551], ["O", "2a", 0, 0.5063, 0], ["O", "4c", 0.0576, 0.0009, 0.6664], ["O", "4c", 0.1999, 0.7495, 0.3267], ["O", "4c", 0.2056, 0.2644, 0.3409], ["O", "4c", 0.2495, 0.7617, 0.9952]], "relaxed_in": "r²SCAN+U (U = 1.4 eV on Ti)", "starting_structure": "a calculated one from the Open Quantum Materials Database", "slab": {"atoms": 96, "thickness_A": 14.5, "surface_cell": {"a": 5.66, "b": 15.89, "gamma": 90.0}}}, "ground_state": {"method": "r²SCAN+U", "program": "dft", "energy_above_hull_meV_per_atom": 57, "magnetic_order": "antiferromagnetic"}, "notes_on_the_results": {"notes": ["The slab, or the cell that it's set against, may not have kept the crystal's state of spins and orbitals. More than 3.5 Å below the face, neighbouring atoms move 1.0 Å against each other as the slab relaxes, so it may no longer be a piece of this crystal. So its figures are unreliable, and none is given as a value.", "The remaining notes are on the crystal's structure and ground state.", "The crystal's relaxation began in space group R-3m with 16 atoms in the primitive cell, and didn't keep that symmetry.", "The lowest calculated mixture of competing phases rests on the fitted energy of Ti, with which that metal's compounds are usually off by 0.1 eV for each of its atoms, and seldom by over 0.3. Alloys and other metal-rich compounds of Ti are left out in r²SCAN+U, and one of them might lower the mixture."], "on_the_method": {"known_error": "None applies, since it gives no value."}}, "run_times": {"this_property": ["The learned potential PET-OMat, first guess at the structure, which DFT may not use (32 atoms): 9 s on 4 vCPUs (AMD EPYC).", "The learned potential PET-OMat, screening and relaxations of candidate slabs, 6 runs: from 13 s (at most 96 atoms) to 11 min (at most 200 atoms, 7 faces) on 16 vCPUs, summing to 26 min.", "r²SCAN+U relaxation in a fixed cell, 11 runs (spin-polarised): from 2.0 min (32 atoms, 70 k-points, 6 steps) to 30 min (96 atoms, 8 k-points, cell with vacuum, 18 steps) on 16 vCPUs, summing to 1.7 h.", "r²SCAN+U single point, 17 runs (spin-polarised): from 16 s (32 atoms, 70 k-points) to 11 min (96 atoms, 20 k-points, cell with vacuum) on 16 vCPUs, summing to 52 min.", "r²SCAN+U single point (288 atoms, 6 k-points, spin-polarised, cell with vacuum): 34 min on 32 vCPUs (Intel Xeon).", "r²SCAN+U single point with band energies, 5 runs (spin-polarised): from 12 s (32 atoms, 16 k-points, bands at 1 k-point) to 8.8 min (96 atoms, 20 k-points, bands at 29 k-points, cell with vacuum) on 16 vCPUs, summing to 26 min.", "HSE06 single point with band energies (32 atoms, 16 k-points, bands at 1 k-point, spin-polarised): 2.5 min on 16 vCPUs (AMD EPYC).", "HSE06 single point, unfinished, 2 runs (64 atoms, 6 k-points, spin-polarised, cell with vacuum): 6.7 to 20 h each on 16 vCPUs (AMD EPYC).", "HSE06 single point, with its SCF unconverged, 2 runs (64 atoms, 6 k-points, spin-polarised, cell with vacuum): 12 to 21 min each on 16 vCPUs (AMD EPYC).", "Together these used 510 vCPU-hours.", "These runs were for 6 cuts of its faces together."]}}